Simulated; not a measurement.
{"formula": "CsInP2O7", "space_group": "P2_1/c", "property": "refractive index and optical absorption", "method": {"name": "r²SCAN by independent particles, moved to HSE06's gap, without excitons, local fields, phonons or spin–orbit coupling", "program": "dft", "known_error": "In our tests on 54 crystals with direct gaps over 1.2 eV, it missed the refractive index measured below the gap by 3% on average, while Abbe numbers were about a quarter too high, and absorption near the edge was often only half the measured."}, "notes": ["The remaining notes are on the crystal's structure and ground state.", "The gap in r²SCAN is typically 20 to 30% too narrow, by our tests."], "values": {"refractive_index_at_long_wavelengths": 1.61, "electronic_permittivity": 2.59, "refractive_index_at_589_nm": 1.62, "refractive_index_at_589_nm_by_polarisation": {"at 33° from c": 1.61, "along b": 1.62, "at 48° from a": 1.63}, "birefringence_at_long_wavelengths": 0.01, "birefringence_at_589_nm": 0.01, "abbe_number": 73, "onset_of_direct_absorption_at_1_per_μm_eV": 6.88, "onset_above_band_gap_eV": 0.89, "onset_of_direct_absorption_at_10_per_μm_eV": 7.62, "direct_absorption_at_589_nm_per_μm": 0, "efficiency_of_an_ideal_solar_cell_0.5_μm_thick_by_direct_absorption_percent": 0.0}, "structure": {"cell": {"a": 7.756, "b": 10.424, "c": 8.648, "beta": 104.6}, "sites": [["Cs", "4e", 0.1944, 0.1968, 0.0443], ["In", "4e", 0.2382, 0.6012, 0.2577], ["P", "4e", 0.1327, 0.593, 0.8299], ["P", "4e", 0.4274, 0.6291, 0.6834], ["O", "4e", 0.0021, 0.0028, 0.2303], ["O", "4e", 0.0852, 0.7283, 0.7657], ["O", "4e", 0.1512, 0.5811, 0.006], ["O", "4e", 0.3193, 0.6009, 0.5156], ["O", "4e", 0.3249, 0.5575, 0.8007], ["O", "4e", 0.3861, 0.0724, 0.7741], ["O", "4e", 0.4419, 0.7291, 0.2272]], "relaxed_in": "r²SCAN", "starting_structure": "a measured one from the Crystallography Open Database"}, "ground_state": {"method": "r²SCAN", "program": "dft", "energy_above_hull_meV_per_atom": 0, "magnetic_order": "none"}, "notes_on_the_results": {"notes": ["Every transition is moved up by 1.17 eV, which makes the least direct gap 6.11 eV, as in HSE06. The band gap in HSE06 is 5.99 eV, and without phonons nothing is absorbed between the two.", "The transition across r²SCAN's least direct gap, at Γ, is forbidden or nearly so: its Kane energy 2|p|²/m is under 0.01 eV. The first transition at that point whose mean Kane energy is 1 eV or more lies 1.50 eV higher.", "Direct absorption that is under 1 per μm, but can still matter in a thick piece, begins at the least direct gap of 6.11 eV.", "Some polarisation reaches 1 per μm at 6.67 eV, and at 7.11 eV all of them do, a spread of 0.44 eV. The first polarisation lies along b and the last at 25° from c, 90° apart.", "Up to 13 eV, the mean ε₂, smoothed by 0.1 eV, has peaks of 1.1 at 8.2 eV and 2.6 at 11.0 eV.", "The onsets share the error of HSE06's gap. In our tests on crystals other than halides to which it gave 4 to 6 eV, HSE06 missed 14 measured band gaps by 0.4 eV on average, nearly always too narrow, and 28 edges of absorption by as much, either way."]}, "run_times": {"this_property": ["HSE06 single point with band energies (44 atoms, 8 k-points, bands at 4 k-points): 31 s on 32 vCPUs (AMD EPYC).", "r²SCAN single point with independent-particle optics (44 atoms, 36 k-points, 288 bands, k·p interpolation between the k-points): 63 s on 16 vCPUs (AMD EPYC).", "r²SCAN single point with independent-particle optics (44 atoms, 36 k-points, 1 k-point for the optics, 87 empty bands): 31 s on 16 vCPUs (AMD EPYC).", "Together these used 42 vCPU-minutes."]}}